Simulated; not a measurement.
{"conductor": "CoSi2 (fluorite)", "boundary": "Σ5 (310)[001] symmetric tilt boundary", "disorientation_deg": 36.9, "guest": "C in place of Si", "series": ["The resistance that guests add to the Σ5 (310)[001] symmetric tilt boundary of CoSi2 (fluorite)", "The resistance that C adds to conductors' grain boundaries"], "method": "Landauer transmission at zero bias between two semi-infinite perfect crystals, from plane-wave PAW DFT in our DFT code, in r²SCAN, PBEsol and LAK (the meta-GGA of Lebeda, Aschebrock and Kümmel), all on one structure. The junction's potential comes from a slab of 357 atoms, with about 15 Å or more of each crystal, k-points that span 38 Å or more, a Gaussian smearing of 0.1 eV and no search for lower electronic states. Each crystal's potential comes from a bulk run of its own. The plane waves fade out smoothly around 510 eV in r²SCAN, 390 eV in PBEsol and 570 eV in LAK. The conductance per area, G, is averaged over the electrons' energies at 300 K, with the atoms at rest, and is summed over 316 inequivalent k-points in r²SCAN, which the program refined. With G₁ and G₂ the perfect crystals' ballistic conductances, the specific resistance is 1/G − (1/G₁ + 1/G₂)/2, a formula that takes the arriving electrons' directions to be randomised. 1 fΩ m² is 10⁻¹⁵ Ω m². Those sizes and methods are of the cell with 1.12 guests per nm². The clean boundary has the same cutoffs, in its own repeat.", "structure_found_by": "The clean boundary is flat, ordered and at 0 K. 6,984 trials on interatomic potentials, ranked by the learned potential PET-MAD, proposed its forms, at the crystal's own composition. r²SCAN relaxed the best in a periodic bicrystal, whose boundaries are about 12 Å apart, and this is the lowest that ended soundly, or the simplest that ties with it. It was then set between two perfect crystals at r²SCAN's lattice, which were held at the offset of that bicrystal's grains, and r²SCAN relaxed the 19 Å between them again, in a slab with about 7 Å or more of each. At 1.12 guests per nm², a learned potential proposed the guest's sites, r²SCAN relaxed 6 of them, and the lowest sound one was taken. Every cell was relaxed as a bicrystal with guests at one of its two boundaries, whose grains could part and slide, and then between perfect crystals as the clean one was. The guests are an ordered array, and not a random one. The dilute guest had no moment over 0.1 μB, so no cell has spin.", "tests": "On 15 ordered grain boundaries in 11 conductors, 25 Å of each crystal in the slab changed the resistance by at most 0.5%. Relaxing a region about 10 Å thicker around each of those boundaries changed its resistance by at most 2%. As a second code, SIESTA with TBtrans repeated 200 of our smaller ordered boundaries in PBEsol, on the same structures and by the same formula. Of those, 95 had a guest, and 183 were drawn at random. It gave no result on 2 more. Our DFT code's whole resistance differed from SIESTA's by a median 1.3%, and by at most 20%. In seven null tests, in which the guest was the host's own atom in a shaken supercell, the resistance came within 1.5% of the clean boundary's, and our margin for a real change is twice that. Without the refined run, what the guests add in the main method moved by a median 0.2% of the clean boundary's resistance, and by at most 3%, in 51 cells of 19 cases. A null test at copper's coherent twin was then 3.6% off, so without that run the margin is 7% at a boundary that reflects under a tenth.", "lab_check": "We found no usable measurement of what a known amount of an impurity adds to a boundary's resistance. On elemental metals' clean boundaries this method missed its lab check, as in earlier studies, since real polycrystals resisted up to several times as much.", "doubts": ["Some of these results are doubtful; see the notes after them."], "the_dilute_site": {"about": "In r²SCAN, PBEsol and RPBE, on r²SCAN's structures, scaled to each method's lattice, at a fixed length and at 0 K. A negative energy favours the boundary over the guest's lowest such site in the bulk. In 20 tests, twice the area moved such an energy by about 0.04 eV on average (3 to 6% of the mean size), and by 0.2 eV at most. The lab check above isn't of these energies.", "sort": "in place of Si", "distance_from_the_boundary's_plane_A": 0.02, "segregation_energy_eV": {"r²SCAN": -2.13, "PBEsol": -1.83, "RPBE": -1.74}}, "by_coverage": [{"guests_per_nm2": 1.12, "guests'_spacing_along_their_rows_and_between_those_A": [8.4, 10.6], "doubts": ["Some of these results are doubtful; see the notes after them."], "results": {"r²SCAN": {"specific_resistance_fOhm_m2": 2.81, "conductance_per_fOhm_m2": 0.2462, "perfect_crystal's_ballistic_conductance_per_fOhm_m2": 0.796, "percent_of_channels_reflected": 69.1, "program's_estimate_of_the_k_sum's_error_in_the_conductance_percent": 0.8}, "PBEsol": {"specific_resistance_fOhm_m2": 2.62, "conductance_per_fOhm_m2": 0.2593, "perfect_crystal's_ballistic_conductance_per_fOhm_m2": 0.808, "percent_of_channels_reflected": 67.9, "program's_estimate_of_the_k_sum's_error_in_the_conductance_percent": 0.7}, "LAK": {"specific_resistance_fOhm_m2": 2.99, "conductance_per_fOhm_m2": 0.2349, "perfect_crystal's_ballistic_conductance_per_fOhm_m2": 0.787, "percent_of_channels_reflected": 70.1, "program's_estimate_of_the_k_sum's_error_in_the_conductance_percent": 0.8}}, "clean_boundary's_specific_resistance_fOhm_m2": {"r²SCAN": 2.35, "PBEsol": 2.23, "LAK": 2.47}, "added_resistance_fOhm_m2": {"r²SCAN": 0.45, "PBEsol": 0.39, "LAK": 0.51}, "added_as_percent_of_the_clean": {"r²SCAN": 19, "PBEsol": 18, "LAK": 21}, "agreement": "All 3 methods with a value have it raise the resistance, by 18% to 21%.", "in_r²SCAN": {"guest's_neighbours_within_1.25_times_its_shortest_bonds_A": {"Co": [1.89, 1.9, 1.91], "Si": [2.07, 2.1]}, "widening_over_the_clean_boundary_A": -0.06, "grains'_slide_from_the_start_A": 0.03, "largest_change_in_a_distance_under_3.5_A_from_the_start_A": 0.02, "guest's_Bader_charge_e": -1.29}, "notes_on_the_results": {"doubts": ["In r²SCAN and PBEsol and LAK this cell or the clean one lacks the second, refined self-consistent run, so their difference is less sure."]}}], "the_boundary": {"about": "In r²SCAN, for the clean boundary in the periodic bicrystal. A bond joins unlike atoms within 2.88 Å. An atom is disturbed if its neighbours lie, as a root mean square, over a tenth of the shortest bond from their places in either grain.", "lattice_constants_A": [5.316, 5.316, 5.316], "energy_J_m2": 1.29, "excess_volume_A3_per_A2": 0.22, "repeat's_area_A2": 89.4, "the_boundary's_plane_is": "no mirror or glide plane", "disturbed_atoms_per_nm2": 56.0, "net_bonds_missing_per_nm2": 7.8, "shortest_distances_A": {"bicrystal": {"Co–Co": 2.49, "Co–Si": 2.18, "Si–Si": 2.38}, "bulk": {"Co–Co": 3.76, "Co–Si": 2.3, "Si–Si": 2.66}}}, "structure_at_1.12_guests_per_nm2": {"guest's_place_among_the_atoms_between_counted_from_0": 70, "repeat_in_the_plane_A": [[10.6311, 0.0, 0.0], [0.0, 8.4046, 0.0]], "lower_crystal": {"fills_the_heights_below_A": 2.4, "vectors_A": [[-5.3155, 0.0, 0.0], [0.0, -8.4046, 0.0], [2.6578, -2.5214, 0.8405]], "atoms_A": [["Co", 10.621, 0.146, 6.182], ["Si", 11.95, -0.694, 7.863], ["Si", 14.608, -2.375, 11.225]]}, "atoms_between_A": [["Si", 9.289, 6.033, 2.818], ["Si", 3.979, 6.03, 2.827], ["Si", 6.633, 6.031, 2.825], ["Si", 1.323, 6.033, 2.82], ["Co", -0.01, 1.827, 2.822], ["Co", 5.307, 1.828, 2.82], ["Si", 1.325, 3.504, 3.661], ["Si", 6.633, 3.509, 3.662], ["Si", 9.289, 3.506, 3.662], ["Si", 3.98, 3.509, 3.661], ["Co", 2.65, 7.713, 3.665], ["Co", 7.961, 7.716, 3.658], ["Si", 3.984, 0.982, 4.504], ["Si", 9.288, 0.991, 4.504], ["Si", 1.319, 0.986, 4.505], ["Si", 6.631, 0.986, 4.508], ["Co", 5.308, 5.19, 4.509], ["Co", -0.01, 5.193, 4.49], ["Si", 6.63, 6.879, 5.337], ["Si", 1.316, 6.876, 5.34], ["Si", 3.983, 6.875, 5.346], ["Si", 9.296, 6.879, 5.328], ["Co", 7.95, 2.666, 5.351], ["Co", 2.664, 2.661, 5.349], ["Si", 1.341, 4.363, 6.144], ["Si", 9.276, 4.364, 6.157], ["Co", 5.31, 0.156, 6.203], ["Co", -0.019, 0.15, 6.194], ["Si", 3.988, 4.346, 6.188], ["Si", 6.634, 4.355, 6.196], ["Si", 1.33, 1.818, 7.019], ["Co", 2.649, 6.037, 7.022], ["Co", 7.97, 6.065, 7.012], ["Si", 9.276, 1.829, 7.039], ["Si", 3.973, 1.824, 7.058], ["Si", 6.64, 1.837, 7.073], ["Co", 0.01, 3.53, 7.798], ["Si", 3.989, 7.701, 7.877], ["Si", 1.304, 7.715, 7.865], ["Si", 6.622, 7.709, 7.887], ["Si", 9.295, 7.743, 7.891], ["Co", 5.308, 3.521, 7.912], ["Si", 9.339, 5.238, 8.636], ["Si", 1.309, 5.217, 8.672], ["Si", 6.681, 5.181, 8.675], ["Si", 3.942, 5.168, 8.69], ["Co", 2.62, 0.95, 8.742], ["Co", 7.958, 0.988, 8.778], ["Si", 9.308, 2.696, 9.466], ["Si", 1.325, 2.688, 9.464], ["Si", 3.92, 2.682, 9.512], ["Co", 5.297, 6.807, 9.607], ["Co", 0.006, 6.946, 9.628], ["Si", 6.63, 2.742, 9.661], ["Co", 8.126, 4.405, 10.338], ["Si", 6.59, 0.104, 10.354], ["Si", 3.919, 0.096, 10.396], ["Co", 2.566, 4.34, 10.433], ["Si", 1.302, 0.327, 10.542], ["Si", 9.302, 0.33, 10.548], ["Si", 9.07, 6.332, 11.08], ["Si", 1.53, 6.309, 11.096], ["Si", 3.959, 6.008, 11.157], ["Si", 6.642, 5.891, 11.168], ["Co", 5.131, 1.777, 11.206], ["Co", 0.008, 2.162, 11.273], ["Co", 10.608, 4.873, 11.734], ["Co", 6.571, 3.616, 12.229], ["Si", 4.15, 3.717, 12.234], ["Si", 8.888, 3.344, 12.318], ["C", 4.043, 0.729, 12.366], ["Si", 1.594, 3.399, 12.377], ["Si", 7.045, 1.396, 12.382], ["Co", 2.817, 7.698, 12.396], ["Co", 7.873, 7.692, 12.419], ["Si", 0.016, 1.475, 13.328], ["Si", 1.306, 5.754, 13.483], ["Si", 9.337, 5.786, 13.488], ["Co", 5.132, 1.77, 13.53], ["Si", 6.697, 5.745, 13.535], ["Si", 3.932, 5.892, 13.554], ["Co", 2.742, 4.049, 14.201], ["Si", 1.447, 8.228, 14.298], ["Si", 9.215, 8.217, 14.301], ["Co", 8.031, 4.108, 14.316], ["Si", 3.991, 8.385, 14.323], ["Si", 6.598, 8.37, 14.351], ["Co", 5.316, 6.648, 15.091], ["Co", 0.04, 6.619, 15.124], ["Si", 1.375, 2.449, 15.162], ["Si", 9.295, 2.453, 15.184], ["Si", 6.632, 2.475, 15.184], ["Si", 3.974, 2.454, 15.312], ["Si", 1.377, 4.93, 15.979], ["Co", 7.982, 0.74, 15.984], ["Si", 9.323, 4.945, 16.004], ["Co", 2.653, 0.733, 16.01], ["Si", 4.005, 4.952, 16.013], ["Si", 6.664, 4.959, 16.021], ["Co", 0.038, 3.26, 16.822], ["Si", 9.337, 7.473, 16.832], ["Si", 1.323, 7.462, 16.853], ["Si", 6.646, 7.46, 16.843], ["Si", 4.011, 7.468, 16.85], ["Co", 5.333, 3.295, 16.899], ["Si", 9.314, 1.588, 17.681], ["Co", 2.669, 5.787, 17.667], ["Co", 8.0, 5.801, 17.675], ["Si", 6.665, 1.594, 17.681], ["Si", 1.345, 1.58, 17.703], ["Si", 3.997, 1.584, 17.709], ["Si", 9.327, 4.103, 18.514], ["Si", 1.344, 4.107, 18.528], ["Co", 0.008, 8.317, 18.531], ["Co", 5.335, 8.309, 18.525], ["Si", 6.68, 4.126, 18.549], ["Si", 3.992, 4.12, 18.553], ["Si", 9.322, 6.626, 19.369], ["Si", 3.999, 6.628, 19.367], ["Si", 1.341, 6.625, 19.363], ["Si", 6.666, 6.63, 19.371], ["Co", 7.994, 2.428, 19.373], ["Co", 2.67, 2.427, 19.381], ["Si", 6.663, 0.744, 20.212], ["Si", 1.345, 0.742, 20.217], ["Si", 9.314, 0.744, 20.217], ["Si", 4.004, 0.74, 20.218], ["Co", 5.333, 4.954, 20.217], ["Co", 0.014, 4.943, 20.207], ["Si", 4.004, 3.268, 21.059], ["Si", 9.32, 3.265, 21.056], ["Si", 6.662, 3.267, 21.056], ["Si", 1.342, 3.265, 21.06], ["Co", 2.671, 7.465, 21.048], ["Co", 7.992, 7.466, 21.053], ["Si", 1.342, 5.785, 21.888], ["Si", 6.662, 5.788, 21.894], ["Si", 4.002, 5.788, 21.894], ["Si", 9.32, 5.786, 21.891], ["Co", 0.015, 1.583, 21.897], ["Co", 5.333, 1.586, 21.895]], "upper_crystal": {"fills_the_heights_above_A": 22.315, "vectors_A": [[5.3155, 0.0, 0.0], [0.0, 8.4046, 0.0], [-2.6578, 2.5214, 0.8405]], "atoms_A": [["Co", 5.332, 3.265, 16.852], ["Si", 4.003, 4.105, 18.533], ["Si", 1.345, 5.786, 21.895]]}}, "notes_on_the_results": {"doubts": ["Few or none of the search's random starts led straight to this form, so a lower one may well exist."]}, "run_times": ["r²SCAN relaxation between two leads, in our DFT code (231 atoms): 19 s on one H200.", "r²SCAN relaxation of a bicrystal and its third vector, in our DFT code (174 atoms): 24 s on one H100.", "r²SCAN relaxation of a bicrystal and its third vector, in our DFT code (174 atoms): 60 s on 32 vCPUs (AMD EPYC).", "r²SCAN relaxation between two leads, in our DFT code (237 atoms): 21 s on one H100.", "r²SCAN transmission in our DFT code, 2 runs (351 to 357 atoms): 379 to 470 s each on one H100.", "PBEsol transmission in our DFT code, 2 runs (351 to 357 atoms): 323 to 334 s each on one H100.", "LAK transmission in our DFT code, 2 runs (351 to 357 atoms): 441 to 471 s each on one H100."]}